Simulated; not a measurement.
{"formula": "ScFe6Sn6", "space_group": "P6/mmm", "property": "plasma frequency and Fermi velocity", "method": {"name": "r²SCAN", "program": "The DFT code and BoltzTraP2 26.3.1", "known_error": "In our tests on 28 metals, its plasma frequencies missed the measured ones by 13% in the median and were mostly too high, most of all in the magnets Fe and FeSn, at 1.7 and 2.6 times the measured."}, "notes": ["BoltzTraP2 interpolated the bands from 198 irreducible k-points. The sums over the Fermi surface are at 300 K, without spin–orbit coupling. The plasma frequency is Drude's, unscreened. All electrons are taken to have one mean free path λ, which isn't calculated. Correlations that make electrons heavier are left out.", "These are the figures of the magnetic order that is given, and can change much with that order.", "The remaining notes are on the crystal's structure and ground state.", "r²SCAN puts the magnetic metals Cr, Fe and Co too low in energy beside many of their compounds, so one that has been made can seem unstable, most of all where that element is among its competing phases. r²SCAN puts grey tin, the reference for Sn, about 0.1 eV per atom too far below white tin, the metal (against the real difference in Mehl et al., arXiv:2010.07168). So a metal's formation energy can be about 0.1 eV too high for each Sn atom, as our fit to measured intermetallics also finds, with a wide scatter. That changes its energy above the hull only where elemental Sn is a competing phase.", "r²SCAN can give a metal moments that are too large, or that the real one lacks, and can choose the wrong order."], "structure": {"cell": {"a": 5.367, "c": 8.911}, "sites": [["Sc", "1a", 0, 0, 0], ["Fe", "6i", 0.5, 0, 0.2467], ["Sn", "2c", "1/3", "2/3", 0], ["Sn", "2d", "1/3", "2/3", 0.5], ["Sn", "2e", 0, 0, 0.331]], "relaxed_in": "r²SCAN", "starting_structure": "a calculated one from the Materials Project"}, "values": {"plasma_frequency_eV": 2.29, "rms_fermi_velocity_1e5_m_per_s": 2.68, "resistivity_times_mean_free_path_1e-16_ohm_m2": 27.5, "lowest_plasma_frequency_eV": 2.13, "highest_plasma_frequency_eV": 2.57, "resistivity_times_mean_free_path_along_best_axis_1e-16_ohm_m2": 26.1, "resistivity_times_mean_free_path_along_worst_axis_1e-16_ohm_m2": 28.3}, "ground_state": {"method": "r²SCAN", "program": "dft", "energy_above_hull_meV_per_atom": 51, "magnetic_order": "antiferromagnetic"}, "notes_on_the_results": {"notes": ["The plasma frequency is 2.13 eV in the ab plane and 2.57 along c, with a root mean square of 2.29.", "The resistivity times λ is 28.3 × 10⁻¹⁶ Ω m² in the ab plane and 26.1 along c, with a harmonic mean of 27.5."]}, "run_times": {"this_property": ["r²SCAN single point with band energies, 5 runs (13 atoms, 486 k-points, spin-polarised): from 39 s (bands at 48 k-points) to 1.7 min (bands at 320 k-points) on 16 vCPUs (AMD EPYC), summing to 6.5 min.", "BoltzTraP2, band interpolation and Boltzmann transport, 3 runs (13 atoms, 10 bands): from 2 s (48 irreducible k-points) to 3 s (198 irreducible k-points) on 4 vCPUs (AMD EPYC), summing to 8 s.", "Together these used 1.8 vCPU-hours."]}}